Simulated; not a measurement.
{"formula": "Ba2SmInTe5", "space_group": "Cmc2_1", "property": "relaxed structure and ground state", "method": {"name": "PBE0", "program": "our DFT code", "in_general": "The crystal is relaxed with density functional theory in our DFT code, a plane-wave PAW code, using PBE0, a hybrid functional with a quarter of exact exchange, with spin. DFT starts from a learned potential's guess (PET-MAD or PET-OMat) where that lies near the starting structure, and from the starting structure too where the guess goes far. A few collinear magnetic orders are tried wherever a moment survives, and the relaxation keeps the starting symmetry unless such an order lowers it. All this is at 0 K, for perfectly ordered crystals, without zero-point energy, spin–orbit coupling, a Hubbard U or long-range dispersion forces. Here r²SCAN relaxes each crystal first and searches its magnetic orders. PBE0 then relaxes it again on a coarser k-mesh, and its energy is corrected to the usual mesh by the change that r²SCAN shows between the two. In HSE06, where we tested it, that leaves an error of about 2 meV per atom in an insulator, and up to 20 in a metal. Where both functionals give a crystal no moments and a gap of over 0.15 eV, and r²SCAN shows that the coarser mesh displaces its structure, that is corrected in the same way.", "caveats": ["Sm's empty 4f level may really lie below the conduction band, and narrow the gap.", "PBE0 is meant for wide gaps. In our tests, those that it put under 5 eV were 0.5 eV too wide on average, though ZnO's and AgCl's were a little too narrow.", "Holding 4f in the core can leave false steps in formation energy against La and Lu, which keep it in the valence. We haven't measured them in PBE0. A frozen 4f shell overstates the lanthanides' contraction. In our r²SCAN tests against measured cells, insulators' volumes were typically 2% too large with Pr or Nd and 1 to 2% too small with Dy to Tm, against 0.5% too large with Y, La or Lu.", "Spin–orbit coupling, which is left out, may narrow this gap. In our tests on 257 tellurides, pooled over methods from PBE and r²SCAN to hybrids and G₀W₀, it took 0.2 eV off the gap in the median, and up to 0.6.", "Our PAW files hold the 4f electrons of Sm in the core, as those of a trivalent ion, so its 4f moments and levels are left out unless a method treats that shell by name."]}, "notes": ["Sm is calculated as trivalent, with its 4f electrons held in the core, so their moment and levels are left out. Its PAW file is pslibrary's, regenerated by Quantum ESPRESSO 7.5's atomic code with an added f projector that was set by agreement with VASP."], "structure": {"cell": {"a": 4.576, "b": 20.515, "c": 14.306}, "sites": [["Ba", "4a", 0, 0.119, 0], ["Ba", "4a", 0, 0.1288, 0.3643], ["Sm", "4a", 0, 0.2089, 0.6623], ["In", "4a", 0, 0.4424, 0.2471], ["Te", "4a", 0, 0.0485, 0.6318], ["Te", "4a", 0, 0.2917, 0.0163], ["Te", "4a", 0, 0.3109, 0.3172], ["Te", "4a", 0, 0.3567, 0.6799], ["Te", "4a", 0, 0.4969, 0.917]], "relaxed_in": "PBE0", "starting_structure": "a measured one from the Crystallography Open Database", "before_relaxation": {"space_group": "Cmc2_1", "cell": {"a": 4.535, "b": 20.151, "c": 14.086}, "sites": [["Ba", "4a", 0, 0.1184, 0], ["Ba", "4a", 0, 0.1293, 0.3657], ["Sm", "4a", 0, 0.2089, 0.6646], ["In", "4a", 0, 0.444, 0.2475], ["Te", "4a", 0, 0.0476, 0.631], ["Te", "4a", 0, 0.2924, 0.0178], ["Te", "4a", 0, 0.3107, 0.3205], ["Te", "4a", 0, 0.3584, 0.6809], ["Te", "4a", 0, 0.496, 0.9199]]}}, "values": {"volume_Å3_per_atom": 37.3, "density_g_per_cm3": 5.83, "band_gap_eV": 2.04, "least_direct_gap_eV": 2.04, "magnetic_order_without_4f_moments": "none"}, "measured": ["Measured at 153 K: a = 4.535 Å, b = 20.151 Å and c = 14.086 Å (Yin et al., Inorganic Chemistry, 2012; COD 4330902). The relaxed volume is 4.3% larger. In the measured cell, the relaxed fractional coordinates put every atom within 0.04 Å of its measured place."], "notes_on_the_results": {"notes": ["Relaxed Ba₂SmInTe₅: space group Cmc2_1, 18 atoms in the primitive cell, 37.30 Å³ per atom, 5.83 g/cm³", "Neighbours: Ba1 and Ba2 have 8 Te at 3.48 to 4.17 Å [more Te from 4.93 Å]. Sm has 6 Te at 3.04 to 3.32 Å [SmTe₆ octahedron, angles 85 to 95°]. In has 4 Te (1 at 2.73, 2 at 2.83 and 1 at 2.88 Å) [InTe₄, with angles of 97, 105, 108 and 119°]. Te1 has 2 In at 2.83 Å (108° apart), 1 Sm at 3.32 Å and 2 Ba at 3.92 and 4.17 Å. Te2 has 2 Sm at 3.10 Å (95° apart) and 3 Ba at 3.55 Å. Te3 has 1 In at 2.88 Å, 2 Sm at 3.21 Å and 3 Ba (2 at 3.76 and 1 at 3.80 Å). Te4 has 1 Sm at 3.04 Å and 4 Ba (2 at 3.48 and 2 at 3.50 Å). Te5 has 1 In at 2.73 Å and 4 Ba (2 at 3.53 and 2 at 3.59 Å).", "Formation energy: −1.572 eV per atom, from bcc Ba (space group Im-3m), rhombohedral Sm (space group R-3m), tetragonal In (space group I4/mmm) and trigonal Te (space group P3_121).", "Holding 4f in the core can leave false steps in formation energy against La and Lu, which keep it in the valence. We haven't measured them in PBE0. A frozen 4f shell overstates the lanthanides' contraction. In our r²SCAN tests against measured cells, insulators' volumes were typically 2% too large with Pr or Nd and 1 to 2% too small with Dy to Tm, against 0.5% too large with Y, La or Lu. Sm's empty 4f level may really lie below the conduction band, and narrow the gap.", "Magnetism: no moments. Sm's 4f moment is left out, since its 4f electrons are held in the core.", "r²SCAN had relaxed the crystal to 37.59 Å³ per atom.", "Band gap (PBE0): 2.04 eV, direct, at Γ. Spin–orbit coupling, which is left out, may narrow this gap. In our tests on 257 tellurides, pooled over methods from PBE and r²SCAN to hybrids and G₀W₀, it took 0.2 eV off the gap in the median, and up to 0.6. On this structure r²SCAN's gap is 1.09 eV, and direct. PBE0 is meant for wide gaps. In our tests, those that it put under 5 eV were 0.5 eV too wide on average, though ZnO's and AgCl's were a little too narrow."]}, "run_times": {"this_calculation": ["The learned potential PET-OMat, first guess at the structure, which DFT may not use (18 atoms): 9 s on 4 vCPUs (AMD EPYC).", "Our DFT code, r²SCAN single point, 2 runs (18 atoms): 49 s (20 k-points, spin-polarised) and 52 s (10 k-points) on 4 vCPUs (AMD EPYC).", "Our DFT code, r²SCAN single point (18 atoms, 80 k-points): 16 s on 16 vCPUs (AMD EPYC).", "Our DFT code, r²SCAN relaxation, 2 runs (18 atoms): 20 s (20 k-points, 7 steps) and 32 s (81 k-points, 3 steps) on 16 vCPUs (AMD EPYC).", "Our DFT code, PBE0 relaxation (18 atoms, 10 k-points, 4 steps): 5.3 min on 32 vCPUs (AMD EPYC).", "Our DFT code, r²SCAN single point with band energies (18 atoms, 20 k-points, bands at 26 k-points): 22 s on 16 vCPUs (AMD EPYC).", "Our DFT code, r²SCAN single point with band energies (18 atoms, 20 k-points, bands at 4 k-points): 70 s on 4 vCPUs (AMD EPYC).", "Our DFT code, PBE0 single point (18 atoms, 24 k-points): 3.2 min on 32 vCPUs (AMD EPYC).", "Together these used 5.2 vCPU-hours."]}}